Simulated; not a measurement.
{"material": "SrHf₀.₅Sn₀.₅O₃/SrZrO₃ on SrZrO₃(001)", "family": "junctions of perovskite oxides", "design": {"substrate": "SrZrO3", "face": "001", "first": "SrHf0.5Sn0.5O3", "second": "SrZrO3"}, "junction": "SrHf₀.₅Sn₀.₅O₃/SrZrO₃ on SrZrO₃(001)", "structure": "perovskite", "substrate": "SrZrO₃", "face": "(001)", "method": {"program": "dft", "version": "0.2.0 for most permittivities and relaxations of superlattices", "settings": "PAW at 520 eV. Each layer is relaxed in r²SCAN as a strained bulk crystal. Its band edges are those of a dielectric-dependent hybrid, which is PBE0 with its share of exact exchange set once to the inverse of the layer's electronic permittivity in r²SCAN. r²SCAN adds the shifts from a finer k-mesh and from spin–orbit coupling. The potentials at the atoms of an r²SCAN superlattice line up the two layers, whose middles are held while the interfaces relax, and the barriers are the mean of its two interfaces'."}, "check_against_measurements": {"summary": "The barrier for holes was compared with five measured junctions (Schafranek et al., 2011; Treske et al., 2015; Baniecki et al., 2017; Kim et al., 2019; Hoffmann et al., 2026), which are too few for a verdict. Two of the five are photoemission values that their authors think 0.3 and 0.4 eV too small, and two more junctions were left out since laboratories disagree. Its mean error was 0.58 eV in a value, more than the measured values' mean size of 0.34 eV, and 0.43 eV in a change between two junctions, which beats predicting no change (0.73 eV) only through one of the five. Two barriers calculated as 1.1 eV were measured as 0.16 and 0.30 eV, and one calculated as −0.54 eV as 0.15 eV. HSE06, which hadn't been chosen beforehand, did better on the same five, with 0.37 eV in a value and 0.16 eV in a change. The barrier for electrons did worse than predicting no change, with a mean error of 1.2 eV on six junctions, whose values were derived from valence offsets and gaps, or from tunnelling fits that their authors call underestimates (Kim et al., 2017 and 2019; Cho et al., 2021). Alloys and the gaps are unchecked.", "properties": {"barrier for holes": {"bar": "missed, with too few cases, an error in a change of 0.43 eV, against a bar of 0.35 and 0.73 for predicting no change, and an error in a value of 0.58 eV, against a bar of 0.17", "least_change_taken_as_resolved": "0.75 eV"}}, "failed": {"barrier for electrons": "an error in a change of 0.83 eV, against a bar of 0.13 and 0.27 for predicting no change"}}, "warnings": "An alloy is one small ordered cell, the interfaces are undoped, and the atoms don't vibrate. Whether a layer could be grown, or would relax its strain, separate or take another structure, is untested. Each bulk layer keeps a centre of inversion, so a ferroelectric is calculated unpolarised. The superlattice's free planes can polarise. In five junctions with a titanate, barring their moves in the plane changed the r²SCAN line-up by up to 0.05 eV. Relaxed in the DFT code's r²SCAN, eleven alloys' lattice constants lay from 0.1% below to 0.8% above the interpolated ones, so an alloy's strains can be out by that much. Two B cations in equal amounts are in rock-salt order, whose gap may be far from a random alloy's. The layers share an AO plane at one interface and a BO₂ plane at the other, and the barriers are the mean of the two. Those planes leave no charge even where the cations' valences differ, so any electron gas is left out.", "definitions": "The barrier for electrons is the second layer's conduction edge less the first's, and that for holes is the first's valence edge less the second's. Of the four methods, the last is the result, and the only one that the check against measurements speaks of. The substrate only sets the lattice in the plane. Strain is positive under tension, against a lattice that in an alloy is interpolated linearly between calculated ones.", "barriers_from_the_first_layer_into_the_second_eV": {"r²SCAN": {"electrons": -0.573, "holes": 0.025}, "HSE06": {"electrons": -0.48, "holes": -0.01}, "dielectric-dependent hybrid": {"electrons": -0.522, "holes": -0.118}, "that hybrid with spin–orbit coupling": {"electrons": -0.531, "holes": -0.119}}, "calculated_alignment": "straddling (type I)", "layers": [{"material": "SrHf₀.₅Sn₀.₅O₃", "is_an_ordered_model_of_an_alloy": true, "strains_along_the_cell_vectors_in_the_plane_percent": [1.06, 1.06], "principal_strains_in_the_plane_percent": [1.06, 1.06], "strain_along_the_growth_percent": -0.78, "mean_bonds_A": {"Hf–O": 2.081, "Sn–O": 2.07}, "mean_B_O_B_angles_degrees": {"in the plane": 160.5, "across the plane": 157.5}, "electronic_permittivity_r2scan": 3.94, "share_of_exact_exchange": 0.254, "orbitals_of_the_edges_r2scan": {"valence": {"O 2p": 0.993}, "conduction": {"O 2s": 0.283, "O 2p": 0.121, "Hf 5s": 0.006, "Hf 6s": 0.103, "Sn 5s": 0.216, "Sr 4s": 0.014, "Sr 5s": 0.256}}, "gap_eV": {"r²SCAN": 4.831, "HSE06": 5.791, "dielectric-dependent hybrid": 6.571, "that hybrid with spin–orbit coupling": 6.576}, "structure_before_relaxing_A": {"symbols": ["O", "O", "O", "O", "O", "O", "O", "O", "O", "O", "O", "O", "Hf", "Sn", "Sn", "Hf", "Sr", "Sr", "Sr", "Sr"], "cell": [[5.812, 0.0, 0.0], [0.0, 5.812, 0.0], [0.0, 0.0, 8.08267]], "positions": [[1.3077, 1.5983, -0.202045], [4.2137, 1.3077, 0.202045], [1.5983, 4.5043, -0.202045], [4.5043, 4.2137, 0.202045], [0.290631, 0.0, 2.020667], [2.615369, 2.906, 2.020667], [1.3077, 1.5983, 4.24338], [4.2137, 1.3077, 3.839289], [1.5983, 4.5043, 4.24338], [4.5043, 4.2137, 3.839289], [-0.290631, 0.0, 6.062002], [3.196631, 2.906, 6.062002], [0.0, 0.0, 0.0], [2.906, 2.906, 0.0], [0.0, 0.0, 4.041335], [2.906, 2.906, 4.041335], [2.906, 0.0, 2.020667], [0.0, 2.906, 2.020667], [2.906, 0.0, 6.062002], [0.0, 2.906, 6.062002]]}, "structure_after_relaxing_A": {"symbols": ["O", "O", "O", "O", "O", "O", "O", "O", "O", "O", "O", "O", "Hf", "Sn", "Sn", "Hf", "Sr", "Sr", "Sr", "Sr"], "cell": [[5.812, 0.0, 0.0], [0.0, 5.812, 0.0], [-0.004129, 0.0, 8.070661]], "positions": [[1.305758, 1.602019, 7.784127], [4.207881, 1.307829, 0.283341], [1.599991, 4.504171, 7.787321], [4.502113, 4.209981, 0.286534], [0.393977, 0.072925, 2.02687], [2.509959, 2.978925, 2.008461], [1.299816, 1.598171, 4.318671], [4.213822, 1.303981, 3.748797], [1.594049, 4.508019, 4.321865], [4.508055, 4.213829, 3.75199], [5.413894, -0.072925, 6.043791], [3.297913, 2.833075, 6.0622], [0.0, 0.0, 0.0], [2.906, 2.906, -0.0], [-0.002064, 0.0, 4.035331], [2.903936, 2.906, 4.035331], [2.934687, -0.129683, 2.014448], [-0.030752, 2.776317, 2.020883], [2.873184, 0.129683, 6.056214], [0.026623, 3.035683, 6.049778]]}}, {"material": "SrZrO₃", "is_an_ordered_model_of_an_alloy": false, "strains_along_the_cell_vectors_in_the_plane_percent": [0.0, 0.0], "principal_strains_in_the_plane_percent": [0.0, 0.0], "strain_along_the_growth_percent": -0.1, "mean_bonds_A": {"Zr–O": 2.1}, "mean_B_O_B_angles_degrees": {"in the plane": 156.2, "across the plane": 155.5}, "electronic_permittivity_r2scan": 4.25, "share_of_exact_exchange": 0.236, "orbitals_of_the_edges_r2scan": {"valence": {"O 2p": 0.979, "Sr 5s": 0.009}, "conduction": {"O 2p": 0.024, "Zr 4d": 0.976}}, "gap_eV": {"r²SCAN": 4.283, "HSE06": 5.302, "dielectric-dependent hybrid": 5.932, "that hybrid with spin–orbit coupling": 5.925}, "structure_before_relaxing_A": {"symbols": ["O", "O", "O", "O", "O", "O", "O", "O", "O", "O", "O", "O", "Zr", "Zr", "Zr", "Zr", "Sr", "Sr", "Sr", "Sr"], "cell": [[5.812, 0.0, 0.0], [0.0, 5.812, 0.0], [0.0, 0.0, 8.22]], "positions": [[1.3077, 1.5983, -0.205485], [4.2137, 1.3077, 0.205485], [1.5983, 4.5043, -0.205485], [4.5043, 4.2137, 0.205485], [0.290621, 0.0, 2.055], [2.615379, 2.906, 2.055], [1.3077, 1.5983, 4.315485], [4.2137, 1.3077, 3.904515], [1.5983, 4.5043, 4.315485], [4.5043, 4.2137, 3.904515], [-0.290621, 0.0, 6.165], [3.196621, 2.906, 6.165], [0.0, 0.0, 0.0], [2.906, 2.906, 0.0], [0.0, 0.0, 4.11], [2.906, 2.906, 4.11], [2.906, 0.0, 2.055], [0.0, 2.906, 2.055], [2.906, 0.0, 6.165], [0.0, 2.906, 6.165]]}, "structure_after_relaxing_A": {"symbols": ["O", "O", "O", "O", "O", "O", "O", "O", "O", "O", "O", "O", "Zr", "Zr", "Zr", "Zr", "Sr", "Sr", "Sr", "Sr"], "cell": [[5.812, 0.0, 0.0], [0.0, 5.812, 0.0], [0.0, 0.0, 8.211578]], "positions": [[1.249176, 1.657868, 7.889033], [4.155176, 1.248132, 0.322545], [1.656824, 4.563868, 7.889033], [4.562824, 4.154132, 0.322545], [0.433001, 0.10454, 2.052894], [2.472999, 3.01054, 2.052894], [1.249176, 1.657868, 4.428333], [4.155176, 1.248132, 3.783244], [1.656824, 4.563868, 4.428333], [4.562824, 4.154132, 3.783244], [5.378999, -0.10454, 6.158683], [3.339001, 2.80146, 6.158683], [0.0, 0.0, 0.0], [2.906, 2.906, 0.0], [0.0, 0.0, 4.105789], [2.906, 2.906, 4.105789], [2.941757, -0.168638, 2.052894], [-0.035757, 2.737362, 2.052894], [2.870243, 0.168638, 6.158683], [0.035757, 3.074638, 6.158683]]}}], "superlattice": {"thicknesses_A": {"SrHf₀.₅Sn₀.₅O₃": 22.2, "SrZrO₃": 26.7}, "atoms_held": [1, 3, 6, 8, 11, 14, 17, 20, 23, 26, 29, 31, 34, 36, 39, 42, 45, 48, 51, 53, 56, 59, 63, 66, 70, 73, 76, 79, 82, 85, 89, 92, 95, 98, 102, 105, 108, 111, 115, 118], "structure_before_relaxing_A": {"symbols": ["O", "O", "O", "O", "O", "O", "O", "O", "O", "O", "O", "O", "O", "O", "O", "O", "O", "O", "O", "O", "O", "O", "O", "O", "O", "O", "O", "O", "O", "O", "O", "O", "O", "Hf", "Hf", "Hf", "Sn", "Sn", "Sn", "Sn", "Sn", "Hf", "Hf", "Hf", "Sr", "Sr", "Sr", "Sr", "Sr", "Sr", "Sr", "Sr", "Sr", "Sr", "Sr", "O", "O", "O", "O", "O", "O", "O", "O", "O", "O", "O", "O", "O", "O", "O", "O", "O", "O", "O", "O", "O", "O", "O", "O", "O", "O", "O", "O", "O", "O", "O", "O", "O", "O", "O", "O", "O", "O", "O", "Zr", "Zr", "Zr", "Zr", "Zr", "Zr", "Zr", "Zr", "Zr", "Zr", "Zr", "Zr", "Zr", "Sr", "Sr", "Sr", "Sr", "Sr", "Sr", "Sr", "Sr", "Sr", "Sr", "Sr", "Sr", "Sr"], "cell": [[5.812, 0.0, 0.0], [0.0, 5.812, 0.0], [-0.011355, 0.0, 48.881946]], "positions": [[1.298532, 1.602019, 48.595412], [1.305758, 1.602019, 7.784127], [1.301629, 1.602019, 15.854788], [4.203752, 1.307829, 8.354002], [4.199623, 1.307829, 16.424663], [1.592765, 4.504171, 48.598606], [1.599991, 4.504171, 7.787321], [1.595862, 4.504171, 15.857982], [4.497984, 4.209981, 8.357195], [4.493855, 4.209981, 16.427856], [0.393977, 0.072925, 2.02687], [0.389848, 0.072925, 10.097531], [0.385719, 0.072925, 18.168192], [2.509959, 2.978925, 2.008461], [2.50583, 2.978925, 10.079122], [2.501701, 2.978925, 18.149783], [1.299816, 1.598171, 4.318671], [1.295687, 1.598171, 12.389332], [1.291558, 1.598171, 20.459993], [4.213822, 1.303981, 3.748797], [4.209693, 1.303981, 11.819458], [4.205564, 1.303981, 19.890119], [1.594049, 4.508019, 4.321865], [1.58992, 4.508019, 12.392526], [1.585791, 4.508019, 20.463187], [4.508055, 4.213829, 3.75199], [4.503926, 4.213829, 11.822651], [4.499797, 4.213829, 19.893312], [5.413894, 5.739075, 6.043791], [5.409765, 5.739075, 14.114452], [3.297913, 2.833075, 6.0622], [3.293784, 2.833075, 14.132861], [3.289655, 2.833075, 22.203522], [-0.0, 0.0, -0.0], [5.807871, 0.0, 8.070661], [5.803742, 0.0, 16.141322], [2.901871, 2.906, 8.070661], [2.897742, 2.906, 16.141322], [5.809936, 0.0, 4.035331], [5.805807, 0.0, 12.105992], [5.801678, 0.0, 20.176653], [2.903936, 2.906, 4.035331], [2.899807, 2.906, 12.105992], [2.895678, 2.906, 20.176653], [2.934687, 5.682317, 2.014448], [2.930558, 5.682317, 10.085109], [2.926429, 5.682317, 18.15577], [5.781248, 2.776317, 2.020883], [5.777119, 2.776317, 10.091544], [5.77299, 2.776317, 18.162205], [2.873184, 0.129683, 6.056214], [2.869055, 0.129683, 14.126875], [0.026623, 3.035683, 6.049778], [0.022494, 3.035683, 14.120439], [0.018365, 3.035683, 22.1911], [1.237821, 1.657868, 23.924668], [1.237821, 1.657868, 32.136246], [1.237821, 1.657868, 40.347824], [4.143821, 1.248132, 24.569758], [4.143821, 1.248132, 32.781336], [4.143821, 1.248132, 40.992914], [4.155176, 1.248132, 0.322545], [1.645469, 4.563868, 23.924668], [1.645469, 4.563868, 32.136246], [1.645469, 4.563868, 40.347824], [4.551469, 4.154132, 24.569758], [4.551469, 4.154132, 32.781336], [4.551469, 4.154132, 40.992914], [4.562824, 4.154132, 0.322545], [0.421646, 0.10454, 26.300107], [0.421646, 0.10454, 34.511685], [0.421646, 0.10454, 42.723263], [2.461644, 3.01054, 26.300107], [2.461644, 3.01054, 34.511685], [2.461644, 3.01054, 42.723263], [1.237821, 1.657868, 28.675546], [1.237821, 1.657868, 36.887124], [1.237821, 1.657868, 45.098702], [4.143821, 1.248132, 28.030457], [4.143821, 1.248132, 36.242035], [4.143821, 1.248132, 44.453613], [1.645469, 4.563868, 28.675546], [1.645469, 4.563868, 36.887124], [1.645469, 4.563868, 45.098702], [4.551469, 4.154132, 28.030457], [4.551469, 4.154132, 36.242035], [4.551469, 4.154132, 44.453613], [5.367644, 5.70746, 22.194318], [5.367644, 5.70746, 30.405896], [5.367644, 5.70746, 38.617474], [5.367644, 5.70746, 46.829052], [3.327646, 2.80146, 30.405896], [3.327646, 2.80146, 38.617474], [3.327646, 2.80146, 46.829052], [5.800645, 0.0, 24.247213], [5.800645, 0.0, 32.458791], [5.800645, 0.0, 40.670369], [2.894645, 2.906, 24.247213], [2.894645, 2.906, 32.458791], [2.894645, 2.906, 40.670369], [2.906, 2.906, 0.0], [5.800645, 0.0, 28.353002], [5.800645, 0.0, 36.56458], [5.800645, 0.0, 44.776158], [2.894645, 2.906, 28.353002], [2.894645, 2.906, 36.56458], [2.894645, 2.906, 44.776158], [2.930402, 5.643362, 26.300107], [2.930402, 5.643362, 34.511685], [2.930402, 5.643362, 42.723263], [5.764888, 2.737362, 26.300107], [5.764888, 2.737362, 34.511685], [5.764888, 2.737362, 42.723263], [2.858888, 0.168638, 22.194318], [2.858888, 0.168638, 30.405896], [2.858888, 0.168638, 38.617474], [2.858888, 0.168638, 46.829052], [0.024402, 3.074638, 30.405896], [0.024402, 3.074638, 38.617474], [0.024402, 3.074638, 46.829052]]}, "structure_after_relaxing_A": {"symbols": ["O", "O", "O", "O", "O", "O", "O", "O", "O", "O", "O", "O", "O", "O", "O", "O", "O", "O", "O", "O", "O", "O", "O", "O", "O", "O", "O", "O", "O", "O", "O", "O", "O", "Hf", "Hf", "Hf", "Sn", "Sn", "Sn", "Sn", "Sn", "Hf", "Hf", "Hf", "Sr", "Sr", "Sr", "Sr", "Sr", "Sr", "Sr", "Sr", "Sr", "Sr", "Sr", "O", "O", "O", "O", "O", "O", "O", "O", "O", "O", "O", "O", "O", "O", "O", "O", "O", "O", "O", "O", "O", "O", "O", "O", "O", "O", "O", "O", "O", "O", "O", "O", "O", "O", "O", "O", "O", "O", "O", "Zr", "Zr", "Zr", "Zr", "Zr", "Zr", "Zr", "Zr", "Zr", "Zr", "Zr", "Zr", "Zr", "Sr", "Sr", "Sr", "Sr", "Sr", "Sr", "Sr", "Sr", "Sr", "Sr", "Sr", "Sr", "Sr"], "cell": [[5.812, 0.0, 0.0], [0.0, 5.812, 0.0], [-0.011355, 0.0, 48.881946]], "positions": [[1.246197, 1.634084, 48.557211], [1.305758, 1.602019, 7.784127], [1.30151, 1.601199, 15.853416], [4.203752, 1.307829, 8.354002], [4.200418, 1.3084, 16.42372], [1.624848, 4.552902, 48.551164], [1.599991, 4.504171, 7.787321], [1.595292, 4.504249, 15.856386], [4.497984, 4.209981, 8.357195], [4.493391, 4.210587, 16.427529], [0.4097, 0.078739, 2.019997], [0.389848, 0.072925, 10.097531], [0.38784, 0.072793, 18.170956], [2.497778, 2.991966, 2.020351], [2.50583, 2.978925, 10.079122], [2.4977, 2.978579, 18.146083], [1.304949, 1.594148, 4.325087], [1.295687, 1.598171, 12.389332], [1.29075, 1.598037, 20.470528], [4.219486, 1.308842, 3.742568], [4.209693, 1.303981, 11.819458], [4.203917, 1.303808, 19.879411], [1.593453, 4.50732, 4.334265], [1.58992, 4.508019, 12.392526], [1.582745, 4.506024, 20.472511], [4.506315, 4.217162, 3.744796], [4.503926, 4.213829, 11.822651], [4.496129, 4.215847, 19.888058], [5.41188, 5.73931, 6.042028], [5.409765, 5.739075, 14.114452], [3.302247, 2.832939, 6.067886], [3.293784, 2.833075, 14.132861], [3.301892, 2.814397, 22.200492], [-0.005255, 0.002862, -0.020021], [5.807871, 0.0, 8.070661], [5.804189, -0.000207, 16.142062], [2.901871, 2.906, 8.070661], [2.896997, 2.90579, 16.140423], [5.813942, -0.001318, 4.03164], [5.805807, 0.0, 12.105992], [5.797879, 0.002847, 20.181088], [2.903118, 2.906697, 4.041621], [2.899807, 2.906, 12.105992], [2.897252, 2.907357, 20.175165], [2.940057, 5.675918, 2.030707], [2.930558, 5.682317, 10.085109], [2.926778, 5.682272, 18.151505], [5.785542, 2.762806, 2.031913], [5.777119, 2.776317, 10.091544], [5.771458, 2.776299, 18.159412], [2.874151, 0.130157, 6.062247], [2.869055, 0.129683, 14.126875], [0.028104, 3.035962, 6.054223], [0.022494, 3.035683, 14.120439], [0.014783, 3.058327, 22.183397], [1.226129, 1.669747, 23.940773], [1.237821, 1.657868, 32.136246], [1.237633, 1.6574, 40.345227], [4.136364, 1.241808, 24.561938], [4.143821, 1.248132, 32.781336], [4.143746, 1.248462, 40.991751], [4.171716, 1.251287, 0.281971], [1.654193, 4.574107, 23.941397], [1.645469, 4.563868, 32.136246], [1.644845, 4.563953, 40.344712], [4.556417, 4.150257, 24.556738], [4.551469, 4.154132, 32.781336], [4.550578, 4.154298, 40.991774], [4.559381, 4.165839, 0.281501], [0.416432, 0.10493, 26.297417], [0.421646, 0.10454, 34.511685], [0.42182, 0.104136, 42.720888], [2.464885, 3.012016, 26.303673], [2.461644, 3.01054, 34.511685], [2.458147, 3.011075, 42.717145], [1.237716, 1.658136, 28.674622], [1.237821, 1.657868, 36.887124], [1.234027, 1.659203, 45.091133], [4.142979, 1.247289, 28.031236], [4.143821, 1.248132, 36.242035], [4.141768, 1.246328, 44.447702], [1.645733, 4.564934, 28.675304], [1.645469, 4.563868, 36.887124], [1.644678, 4.564392, 45.091971], [4.553226, 4.153242, 28.030989], [4.551469, 4.154132, 36.242035], [4.549794, 4.154355, 44.449834], [5.389077, 5.727466, 22.191658], [5.36763, 5.707855, 30.405488], [5.367644, 5.70746, 38.617474], [5.375508, 5.711912, 46.829019], [3.328166, 2.801581, 30.406546], [3.327646, 2.80146, 38.617474], [3.323066, 2.800835, 46.812979], [5.804227, -0.000365, 24.248059], [5.800645, 0.0, 32.458791], [5.80039, -0.000351, 40.669235], [2.890424, 2.90314, 24.252402], [2.894645, 2.906, 32.458791], [2.894099, 2.905793, 40.667533], [2.909248, 2.911696, -0.025059], [5.79982, 0.000551, 28.353589], [5.800645, 0.0, 36.56458], [5.799959, -0.001081, 44.772331], [2.895785, 2.906442, 28.354538], [2.894645, 2.906, 36.56458], [2.891104, 2.904796, 44.766132], [2.92857, 5.642836, 26.297797], [2.930402, 5.643362, 34.511685], [2.929258, 5.642431, 42.719866], [5.766698, 2.738306, 26.296498], [5.764888, 2.737362, 34.511685], [5.763315, 2.73599, 42.721047], [2.859573, 0.146904, 22.185605], [2.858894, 0.169077, 30.405866], [2.858888, 0.168638, 38.617474], [2.858817, 0.165904, 46.825485], [0.024661, 3.075042, 30.40553], [0.024402, 3.074638, 38.617474], [0.020963, 3.070585, 46.827611]]}}, "run_times": ["r²SCAN relaxation of a strained layer in the DFT code, 4 runs (20 atoms): 45 to 81 s each on 16 vCPUs (AMD EPYC, Intel Xeon).", "r²SCAN bands and permittivity of a strained layer in the DFT code, 2 runs (20 atoms): 98 to 156 s each on 16 vCPUs (Intel Xeon).", "r²SCAN, HSE06, dielectric-dependent hybrid and spin–orbit levels of a strained layer in the DFT code, 2 runs (20 atoms): 208 to 235 s each on 16 vCPUs (Intel Xeon).", "r²SCAN relaxation of the superlattice (120 atoms): 201 s on 16 vCPUs (Intel Xeon)."]}